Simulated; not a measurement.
{"formula": "NdMnPO", "space_group": "P4/nmm", "property": "magnetic ground state among collinear orders", "method": {"name": "r²SCAN", "program": "our DFT code", "known_error": "On insulators without a U in our tests, it told rightly whether a magnet has a net moment or is an antiferromagnet in 124 of 135, missed measured ordered moments by 0.4 μB on average, and gave an order to 9 of 22 that really have none. Its competing phases and elements may have used one too. Put on one zero, their energies agreed within 0.13 meV per atom in nine of ten, but about one magnetic run in fifty ended in another state."}, "notes": ["The moments are spins alone, and a site's is that within a sphere whose radius is about 0.4 of its atom's shortest bond.", "Nd is calculated as trivalent, with its 4f electrons held in the core, so their moment and levels are left out. Its PAW file is pslibrary's, regenerated with an added f projector that was set by agreement with VASP."], "caution": "Some of these results are doubtful; see the notes after them.", "values": {"magnetic_order_without_4f_moments": "antiferromagnetic", "kind_of_order_is_decided_in_this_method": true, "net_moment_without_4f_moments_μB_per_formula_unit": 0.0, "site_moments_without_4f_moments_μB": {"Mn": [3.67, -3.67]}, "list_of_orders": [{"order": "the ground state's order (spins opposed in all of the Mn–Mn pairs at 2.85 Å and none at 8.50 Å)", "energy_meV_per_magnetic_atom": -475}, {"order": "spins opposed in all of the Mn–Mn pairs at 2.85 Å and half at 8.50 Å", "energy_meV_per_magnetic_atom": -475}, {"order": "spins opposed in all of the Mn–Mn pairs at 2.85 Å and all at 8.50 Å", "energy_meV_per_magnetic_atom": -475}, {"order": "spins opposed in 3/4 of the Mn–Mn pairs at 2.85 Å and all at 8.50 Å", "energy_meV_per_magnetic_atom": -438}, {"order": "parallel spins", "energy_meV_per_magnetic_atom": 0}]}, "structure": {"origin_choice": 2, "cell": {"a": 4.005, "c": 8.728}, "sites": [["Nd", "2c", 0.25, 0.25, 0.3634], ["Mn", "2a", 0.75, 0.25, 0], ["P", "2c", 0.25, 0.25, 0.8416], ["O", "2b", 0.75, 0.25, 0.5]], "relaxed_in": "r²SCAN", "starting_structure": "a calculated one from the Materials Project"}, "ground_state": {"method": "r²SCAN", "program": "our DFT code", "energy_above_hull_meV_per_atom": 0}, "notes_on_the_results": {"notes": ["By their coarse meshes of k-points, the list's energies can be several meV off.", "Spins are opposed in all of the Mn–Mn pairs at 2.83 Å and in none at 4.01 Å. The spins form alternating (100) layers, 2.0 Å apart.", "This is the lowest state found from 12 collinear starts. The list's distances and energies, per Mn, are from rougher runs with fewer k-points, on the structure relaxed from parallel spins. With the two compared states relaxed and with the full k-points, this state lies 511 meV per Mn below parallel spins. The list leaves out further states, from −438 up. In the list, the state at 0 is a metal.", "Without a U, the gap in r²SCAN of a compound with moments on an open d shell can be several times too narrow."]}}